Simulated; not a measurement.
{"formula": "Al2Ge2O7", "space_group": "C2/c", "property": "point defect", "of": {"defect": "Ge vacancy"}, "method": {"name": "HSE06 supercell at one k-point, with the atoms held where r²SCAN left them after a search in PBEsol, and corrected for its size", "program": "VASP 6.6.1, with our DFT code for the band gap and the permittivities, and pydefect 0.10.1 for the correction", "known_error": "This sort of defect wasn't checked systematically, but donors' levels deeper than 0.1 eV were 0.3 eV from measured ones on average, and anion vacancies' 0.5 eV."}, "notes": ["Charges from +2 to −4 were calculated, in a supercell of 88 atoms whose images lie 9.8 Å apart. There, at one mean-value k-point, away from Γ, VASP relaxed 63 defect structures with PBEsol, and then, with r²SCAN, the best at each charge that the defect held. A relaxation stops, often at its first step in the second functional, once it is predicted to gain under 4 meV more in the first or 8 meV in the second, and that gain is counted. One that runs out of steps may have up to 50 meV left. The size correction (after Kumagai and Oba) uses a static permittivity of 6.1 to 9.1 by axis.", "Only the nearest neighbours are listed, so longer bonds may be left out.", "The remaining notes are on the crystal's structure and ground state.", "The gap in r²SCAN is typically 20 to 30% too narrow, by our tests."], "caution": "Some of these results are doubtful; see the notes after them.", "structure": {"cell": {"a": 7.159, "b": 7.742, "c": 9.716, "beta": 110.5}, "sites": [["Al", "8f", 0.1706, 0.0769, 0.4788], ["Ge", "8f", 0.2406, 0.2518, 0.7945], ["O", "4e", 0, 0.6657, 0.25], ["O", "8f", 0.1008, 0.0831, 0.1026], ["O", "8f", 0.2111, 0.2723, 0.3714], ["O", "8f", 0.2135, 0.4314, 0.1016]], "relaxed_in": "r²SCAN", "starting_structure": "a measured one from the Crystallography Open Database"}, "values": {"host_band_gap_eV": 5.62, "stable_charges": [2, 1, 0, -2, -4], "further_charges_may_be_stable": true, "transition_levels": [{"charges": "+2/+1", "above_valence_band_eV": 1.98, "below_conduction_band_eV": 3.64}, {"charges": "+1/0", "above_valence_band_eV": 2.11, "below_conduction_band_eV": 3.51}, {"charges": "0/-2", "above_valence_band_eV": 2.79, "below_conduction_band_eV": 2.83}, {"charges": "-2/-4", "above_valence_band_eV": 4.42, "below_conduction_band_eV": 1.2}]}, "ground_state": {"method": "r²SCAN", "program": "our DFT code", "energy_above_hull_meV_per_atom": 28, "magnetic_order": "none"}, "notes_on_the_results": {"notes": ["VASP then ran HSE06 on seven of the defect's structures and on the perfect cell, with the atoms held. Those are the states that were stable in r²SCAN or might become so, and the hybrid hasn't tested any other charge. The valence-band top is the perfect cell's highest level, moved by r²SCAN's step from its k-point to the true top, and the gap of 5.6 eV is HSE06's by our DFT code.", "As the Fermi level rises through the gap, the defect's charge goes from +2 to +1, then 0, then −2, then −4. (+2/+1) lies 1.98 eV above the valence-band top and 3.64 eV below the conduction-band bottom. (+1/0) lies 2.11 eV above the valence-band top and 3.51 eV below the conduction-band bottom. (0/−2) lies 2.79 eV above the valence-band top and 2.83 eV below the conduction-band bottom. It takes more than one electron at once, but there the charge −1 lies 0.08 eV higher, so near that a negative U isn't shown. (−2/−4) lies 4.42 eV above the valence-band top and 1.20 eV below the conduction-band bottom. It takes more than one electron at once (negative U), and there the charge −3 lies 0.32 eV higher.", "Counting from the valence-band top, the study from r²SCAN's energies, in the same gap, has (+2/+1) at 1.57 eV; (+1/0) at 2.36 eV; (0/−2) at 2.75 eV; (−2/−4) at 4.31 eV.", "At a charge of −4, its 4 nearest O (at first 1.70 to 1.77 Å away) move by up to 0.6 Å outwards and 0.1 Å inwards. At a charge of −2, one O atom nearby moves 1.0 Å, and then has 1 O at 1.47 Å, while 3 other O atoms move 0.7 to 0.9 Å. At a charge of 0, one O atom nearby moves 1.8 Å, into the empty site, and then has 2 O at 1.42 to 1.50 Å. At a charge of +1, with one unpaired electron and 77% of the atoms' spin on two O, one O atom nearby moves 1.9 Å, into the empty site, and then has 2 O at 1.37 to 1.46 Å. At a charge of +2, one O atom nearby moves 1.5 Å, into the empty site, and then has 2 O at 1.36 to 1.46 Å, while one other O atom moves 1.4 Å towards the site, and 4 atoms have between them formed 3 O–O bonds of 1.36 to 1.48 Å.", "At a charge of −1, HSE06 leaves a force of 1.2 eV/Å, net of any in the perfect cell, on an atom of a localised state that misses being stable by 0.08 eV, so that state might gain up to some tenths of an eV by relaxing.", "At a charge of +2 at least one starting structure didn't settle, or rearranged the whole cell, and is left out. At a charge of −2 or above, the vacancy's holes can bond the anions around it in many ways. So further starting structures brought those anions together, or moved one towards the empty site. The most promising new structures, if any, were also relaxed in r²SCAN, and count where it finds them clearly lower. A still lower one isn't ruled out.", "The study in r²SCAN has these doubts, which the hybrid hasn't tested. With the Fermi level at the conduction-band bottom, Al on Ge's site and a distant vacancy of Al together cost 3.5 eV less, so there this vacancy may turn into such a pair.", "The charge +1 is stable by only 0.06 eV, which is within this method's error, so it may not be stable at all. HSE06 often makes so wide a gap too narrow, by a few tenths of an eV or, in the widest, by over 2 eV, so levels may lie further from one edge or both than is given, and one just inside the true gap may be missed."]}, "run_times": {"this_property": ["Our DFT code, r²SCAN single point (22 atoms, 45 k-points): 7 s on 4 vCPUs (AMD EPYC 9R45).", "Our DFT code, HSE06 single point with band energies (22 atoms, 30 k-points, bands at 1 k-point): 48 s on 16 vCPUs (AMD EPYC).", "Our DFT code, r²SCAN single point with band energies (22 atoms, 75 k-points, bands at 4 k-points): 14 s on 4 vCPUs (AMD EPYC).", "Our DFT code, r²SCAN DFPT Γ-point phonons, permittivity and Born charges with their ground state (22 atoms, 45 k-points, further k-points of its own for the field's response): 35 s on 16 vCPUs (AMD EPYC).", "pydefect, finite-size charge corrections, 57 runs: 2 to 4 s each on 4 vCPUs, summing to 2.3 min.", "Its runs, timed or not, include those on the perfect crystal, and the semilocal search for the defect's structures."]}}